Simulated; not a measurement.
{"formula": "Li2Ge4O9", "space_group": "Pca2_1", "property": "relaxed structure and formation energy", "method": {"name": "r²SCAN", "program": "dft", "known_error": "On oxides and halides in our tests, it missed measured formation enthalpies by 0.07 eV per atom and volumes by 1% on average. Its competing phases and elements may have used any of our builds. Put on one zero, their energies agreed within 0.13 meV per atom in nine of ten, but about one magnetic run in fifty ended in another state."}, "notes": ["The hull is built from a list of measured and predicted phases of these elements, in the same method. Most of those were relaxed by a learned potential and then loosely by DFT, which in a few left the potential's cell as it was.", "A label such as Li1 counts that element's sites, in the structure's order.", "The formation energy is relative to bcc Li, diamond Ge and O₂ molecules.", "Our list of phases has no other structure of this formula, so none was compared.", "The gap in r²SCAN is typically 20 to 30% too narrow, by our tests."], "values": {"formation_energy_eV_per_atom": -1.926, "energy_above_hull_meV_per_atom": 17, "cohesive_energy_eV_per_atom": 4.88, "band_gap_eV": 3.7, "gap_is_direct": true, "least_direct_gap_eV": 3.7, "density_g_per_cm3": 4.34, "volume_Å3_per_atom": 11.44, "magnetic_order": "none", "dimensions_of_bonding": 3, "is_polar": true, "nearest_neighbours_Å": {"Ge–O": 1.73, "Li–O": 1.89}, "neighbours": {"Li1": "4 O (3 at 1.94 to 2.08 and 1 at 2.52 Å) [LiO₄, with angles of 82 to 156°; 1 more O at 2.95 Å]", "Li2": "5 O at 1.89 to 2.10 Å [LiO₅ square pyramid]", "Ge1, Ge2 and Ge4": "4 O at 1.73 to 1.79 Å [GeO₄ tetrahedron, angles 102 to 121°]", "Ge3": "6 O at 1.86 to 1.90 Å [GeO₆ octahedron, angles 86 to 95°]", "O1, O2, O3, O5, O6, O7, O8 and O9": "2 Ge at 1.73 to 1.90 Å and 1 Li at 1.89 to 2.10 Å", "O4": "2 Ge at 1.79 Å (128° apart) and 1 Li at 2.52 Å"}, "shortest_distances_of_other_pairs_Å": {"Li–Ge": 2.78, "Ge–Ge": 3.11, "Li–Li": 3.92}, "lowest_mixture_of_other_formulas": [{"formula": "Li4Ge5O12", "space_group": "P-1", "share_of_atoms": 0.7, "formation_energy_eV_per_atom": -1.997, "structure_is_from": "the Materials Project"}, {"formula": "GeO2", "space_group": "P4_2/mnm", "share_of_atoms": 0.3, "formation_energy_eV_per_atom": -1.818, "structure_is_from": "the Materials Project"}], "energy_above_that_mixture_meV_per_atom": 17}, "measured": ["Measured at 298 K: a = 15.817 Å, b = 4.629 Å and c = 9.312 Å (Redhammer and Tippelt, Acta Crystallographica C, 2013; COD 2019177). The relaxed volume is 0.7% larger. In the measured cell, the relaxed fractional coordinates put every atom within 0.15 Å of its measured place. One Li atom's 3 nearest O in the measured crystal lie at a mean of 2.09 Å, and in the relaxed one the same atoms lie at a mean of 2.02 Å. Either the calculation or the measurement may be at fault, since published coordinates are often much less sure than the cell.", "Measured: volume 11.36 Å³/atom (298 K, diffraction).", "Measured: volume 11.36 Å³/atom (90 K, diffraction).", "Measured: volume 11.36 Å³/atom (150 K, diffraction)."], "structure": {"cell": {"a": 15.888, "b": 4.634, "c": 9.321}, "sites": [["Li", "4a", 0.0193, 0.0919, 0], ["Li", "4a", 0.2342, 0.9423, 0.1918], ["Ge", "4a", 0.0942, 0.4754, 0.6705], ["Ge", "4a", 0.0985, 0.4985, 0.2507], ["Ge", "4a", 0.1562, 0.9819, 0.4608], ["Ge", "4a", 0.204, 0.4872, 0.9595], ["O", "4a", 0.0043, 0.3424, 0.184], ["O", "4a", 0.0693, 0.7541, 0.3785], ["O", "4a", 0.071, 0.1987, 0.5487], ["O", "4a", 0.1253, 0.343, 0.8424], ["O", "4a", 0.1453, 0.667, 0.0974], ["O", "4a", 0.1611, 0.2063, 0.2957], ["O", "4a", 0.1649, 0.7435, 0.6219], ["O", "4a", 0.2366, 0.744, 0.3697], ["O", "4a", 0.2419, 0.2069, 0.5427]], "relaxed_in": "r²SCAN", "before_relaxation": {"source": "a measured one from the Crystallography Open Database", "space_group": "Pca2_1", "cell": {"a": 15.817, "b": 4.629, "c": 9.312}, "sites": [["Li", "4a", 0.0249, 0.068, 0], ["Li", "4a", 0.2368, 0.9607, 0.1986], ["Ge", "4a", 0.0947, 0.4815, 0.6743], ["Ge", "4a", 0.098, 0.5041, 0.2549], ["Ge", "4a", 0.1557, 0.9894, 0.4647], ["Ge", "4a", 0.2043, 0.4936, 0.9638], ["O", "4a", 0.0036, 0.3406, 0.1944], ["O", "4a", 0.0693, 0.7624, 0.3816], ["O", "4a", 0.0709, 0.2072, 0.5523], ["O", "4a", 0.1283, 0.344, 0.8437], ["O", "4a", 0.1426, 0.6686, 0.0991], ["O", "4a", 0.1618, 0.2169, 0.3015], ["O", "4a", 0.1645, 0.7512, 0.6258], ["O", "4a", 0.2371, 0.7534, 0.3746], ["O", "4a", 0.2414, 0.2155, 0.5476]]}}, "notes_on_the_results": {"notes": ["DFT reaches this structure both by itself and after a learned potential has taken the relaxation's first steps. No distortion of lower symmetry was looked for, except any that an order of spins or orbitals brings, so the crystal may be unstable against one.", "Through its 4 O, Li1 shares an edge with 1 Ge, and corners with 6 Ge. Through its 5 O, Li2 shares edges with 2 Ge, and corners with 6 Ge. Through their 4 O, Ge1, Ge2 and Ge4 each share corners with 4 Li and 4 Ge (Ge–O–Ge 117 to 128°). Through its 6 O, Ge3 shares edges with 3 Li, and corners with 6 Ge (Ge–O–Ge 117 to 128°).", "The relaxed crystal is itself among the listed phases, one from the Materials Project, and the Materials Project or the COD lists a sample in its space group.", "No moments survive from a start with parallel spins.", "The band gap is direct, at Γ."]}, "run_times": {"relaxation_and_ground_state": ["The learned potential PET-MAD, first guess at the structure, which DFT may not use (60 atoms): 18 s on 4 vCPUs (Intel Xeon).", "r²SCAN single point, 3 runs (60 atoms): from 21 s (16 k-points, spin-polarised) to 30 s (60 k-points) on 16 vCPUs (AMD EPYC), summing to 74 s.", "r²SCAN relaxation, 2 runs (60 atoms, 5 steps): 18 s (12 k-points) and 20 s (16 k-points) on 16 vCPUs (AMD EPYC).", "r²SCAN single point with band energies, 2 runs (60 atoms, 16 k-points): 14 s (bands at 4 k-points) and 47 s (bands at 45 k-points) on 16 vCPUs (AMD EPYC).", "Together these used 47 vCPU-minutes."]}}